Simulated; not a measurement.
{"formula": "LaRuSi3", "space_group": "I4mm", "property": "Bader charges", "method": {"name": "r²SCAN, with Bader's analysis of the density", "program": "our DFT code", "known_error": "In our tests on over 100 crystals, our DFT code's and VASP's mean charges of an element differed by 0.01 e in the median, and by about 0.3 e at most, in perchlorates, where our DFT code's match a calculation with all the electrons."}, "notes": ["Sites are numbered by element in the order of the structure's list, and are given only where an element's atoms differ by 0.05 e or more.", "A Bader charge is not an oxidation state: in a salt it's usually smaller, and in an alloy it also counts how the atoms share the space.", "Our own script averages the atoms' charges, and gives any maximum of the density on a bond between two like atoms of a non-metal or metalloid to those atoms.", "Electrons between the atoms, as in an electride, count as an atom's unless the density has a maximum there."], "values": {"mean_charges_e": {"La": 1.52, "Ru": -1.36, "Si": -0.05}, "charges_of_unlike_sites_e": {"Si1": -0.41, "Si2": 0.12}, "mean_basin_volumes_Å3": {"La": 20.3, "Ru": 20.9, "Si": 16.5}}, "structure": {"cell": {"a": 4.261, "c": 9.977}, "sites": [["La", "2a", 0, 0, 0], ["Ru", "2a", 0, 0, 0.3432], ["Si", "2a", 0, 0, 0.5804], ["Si", "4b", 0, 0.5, 0.2383]], "relaxed_in": "r²SCAN", "starting_structure": "a calculated one from the Materials Project"}, "ground_state": {"method": "r²SCAN", "program": "our DFT code", "energy_above_hull_meV_per_atom": 4, "magnetic_order": "none"}, "run_times": {"this_property": ["Our DFT code, r²SCAN single point with Bader charges (5 atoms, 972 k-points): 9 s on 4 vCPUs (AMD EPYC)."]}}